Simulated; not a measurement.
{"formula": "Ga3Al2P3S3", "space_group": "Pmm2", "property": "surface energy and band edges", "of": {"face": "(0 0 1)", "terminations": ["half a plane of Ga, with 2 P at 1.37 Å beneath it as cut", "half a plane of Ga, with PS2 at 1.33 Å beneath it as cut"]}, "method": {"name": "r²SCAN on a slab", "program": "dft"}, "notes": ["The cut leaves half of one plane on each side, and a face that ends in a whole plane can have very different values.", "The cut breaks 7.0 Ga–P (2.34 to 2.35 Å) and 2.3 Ga–S (2.32 Å) bonds per nm², for the two new faces together.", "The slab's two sides differ, so its energy and stress are their means, and any pair of numbers is in the order of the terminations.", "The slab is bare and stoichiometric. A learned potential (PET-OMat) chose its cut.", "The remaining notes are on the crystal's structure and ground state.", "The gap in r²SCAN is typically 20 to 30% too narrow, by our tests."], "caution": "Some of these results are doubtful; see the notes after them.", "values": {"mean_surface_energy_J_per_m2": null, "ionisation_energy_eV": null, "electron_affinity_eV": null}, "structure": {"cell": {"a": 3.784, "b": 11.364, "c": 5.423}, "sites": [["Ga", "1a", 0, 0, 0], ["Ga", "2h", 0.5, 0.1678, 0.492], ["Al", "2g", 0, 0.344, 0.9824], ["P", "1c", 0.5, 0, 0.7445], ["P", "2g", 0, 0.1737, 0.2393], ["S", "1b", 0, 0.5, 0.2175], ["S", "2h", 0.5, 0.3362, 0.7348]], "relaxed_in": "r²SCAN", "starting_structure": "a calculated one, made by putting other elements into a structure from the Materials Project or the Crystallography Open Database and relaxing it with the learned potential PET-OMat", "slab": {"atoms": 66, "thickness_A": 16.3, "surface_cell": {"a": 7.57, "b": 11.36, "gamma": 90.0}}}, "ground_state": {"method": "r²SCAN", "program": "dft", "energy_above_hull_meV_per_atom": 37, "magnetic_order": "none"}, "notes_on_the_results": {"notes": ["As cut, the slab has an electric field inside, from a polar cut or from charge that passes between its sides, and it wasn't relaxed. Another termination of this face needn't have one. Such a field tilts a slab's levels, and makes its energy depend on its thickness. So its figures are unreliable, and none is given as a value."], "on_the_method": {"known_error": "None applies, since it gives no value."}}, "run_times": {"this_property": ["The learned potential PET-OMat, first guess at the structure, which DFT may not use (11 atoms): 11 s on 4 vCPUs (Intel Xeon).", "The learned potential PET-OMat, screening and relaxations of candidate slabs, 5 runs (at most 128 atoms): from 35 s (1 face) to 6.0 min (13 faces) on 16 vCPUs, summing to 11 min.", "r²SCAN single point, 9 runs: from 6 s (11 atoms, 12 k-points, cell with vacuum) to 20 s (22 atoms, 24 k-points, cell with vacuum) on 4 vCPUs (AMD EPYC), summing to 1.8 min.", "r²SCAN single point, 19 runs: from 17 s (66 atoms, 6 k-points, cell with vacuum) to 5.6 min (99 atoms, 30 k-points, cell with vacuum) on 16 vCPUs, summing to 30 min.", "r²SCAN relaxation in a fixed cell (11 atoms, 15 k-points, cell with vacuum, 5 steps): 10 s on 4 vCPUs (AMD EPYC).", "r²SCAN relaxation in a fixed cell (22 atoms, 15 k-points, cell with vacuum, 5 steps): 12 s on 16 vCPUs (Intel Xeon).", "r²SCAN single point with band energies (22 atoms, 24 k-points, bands at 33 k-points, cell with vacuum): 15 s on 16 vCPUs (AMD EPYC).", "r²SCAN single point with band energies, 2 runs (11 atoms, bands at 1 k-point): 7 s (36 k-points) and 7 s (32 k-points) on 4 vCPUs (AMD EPYC).", "HSE06 single point with band energies (11 atoms, 36 k-points, bands at 4 k-points): 9 s on 16 vCPUs (AMD EPYC).", "HSE06 single point (11 atoms, 12 k-points, cell with vacuum): 12 s on 16 vCPUs (AMD EPYC).", "Together these used 11 vCPU-hours.", "These runs were for 9 cuts of its faces together."]}}